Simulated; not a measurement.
{"formula": "K2LaPaTe4", "space_group": "P2/m", "property": "Bader charges", "method": {"name": "r²SCAN+rVV10, with Bader's analysis of the density", "program": "our DFT code", "known_error": "In our tests on over 100 crystals, our DFT code's and VASP's mean charges of an element differed by 0.01 e in the median, and by about 0.3 e at most, in perchlorates, where our DFT code's match a calculation with all the electrons."}, "notes": ["A Bader charge is not an oxidation state: in a salt it's usually smaller, and in an alloy it also counts how the atoms share the space.", "Our own script averages the atoms' charges, and gives any maximum of the density on a bond between two like atoms of a non-metal or metalloid to those atoms.", "Electrons between the atoms, as in an electride, count as an atom's unless the density has a maximum there.", "The values leave out spin–orbit coupling.", "The remaining notes are on the crystal's structure and ground state.", "Few compounds of Pa have been made, so a missing competing phase is likelier than usual.", "A partly filled 5f shell has several states in r²SCAN, and a calculation can end in one that is up to 0.1 eV per atom above the lowest, with another gap and another ranking of the magnetic orders. In our tests, r²SCAN's volumes for metals with moments on uranium, plutonium or americium ran from 6% too small to 15% too large.", "The ground state's moments on protactinium are the spins alone, without the orbital moments that spin–orbit coupling brings. The real moments on protactinium, and their order, may be quite different, and in many such metals they vanish.", "DFT can miss strong correlation in the 5f bands of protactinium, so the real states at the Fermi level may be quite different.", "r²SCAN+rVV10 can give a metal moments that are too large, or that the real one lacks, and can choose the wrong order."], "caution": "The crystal's structure or ground state is in some doubt; see the notes after the results.", "structure": {"cell": {"a": 8.01, "b": 4.542, "c": 8.557, "beta": 107.6}, "sites": [["K", "1a", 0, 0, 0], ["K", "1e", 0.5, 0.5, 0], ["La", "1f", 0, 0.5, 0.5], ["Pa", "1g", 0.5, 0, 0.5], ["Te", "2m", 0.2475, 0, 0.7214], ["Te", "2n", 0.2651, 0.5, 0.2805]], "relaxed_in": "r²SCAN+rVV10", "starting_structure": "a calculated one from the Alexandria database"}, "values": {"mean_charges_e": {"K": 0.79, "La": 1.71, "Pa": 1.8, "Te": -1.27}, "mean_basin_volumes_Å3": {"K": 22.3, "La": 23.9, "Pa": 25.1, "Te": 50.8}}, "ground_state": {"method": "r²SCAN+rVV10", "program": "our DFT code", "energy_above_hull_meV_per_atom": 23, "magnetic_order": "antiferromagnetic", "kind_of_order_is_decided_in_this_method": false}, "notes_on_the_results": {"notes": ["The remaining notes are on the crystal's structure and ground state.", "The magnetic order is undecided, since the lowest states are too close to rank with confidence.", "Spin–orbit coupling takes the ground state's density of states at the Fermi level from 0.28 to 0.33 per eV per atom."]}, "run_times": {"this_property": ["Our DFT code, r²SCAN+rVV10 single point with Bader charges (16 atoms, 160 k-points, spin-polarised): 3.7 min on 16 vCPUs (AMD EPYC)."]}}